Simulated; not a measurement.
{"formula": "IrAuZn2", "space_group": "I4/mmm", "property": "electric field gradients and quadrupole couplings", "method": {"name": "r²SCAN", "program": "dft", "known_error": "These runs use's own PAW data, which differ from the ground state's."}, "notes": ["The gradients are for atoms at rest. Vzz is the tensor's principal value of largest size. A coupling is the size of eQVzz/h, for the isotope's tabulated quadrupole moment Q (Stone, IAEA, INDC(NDS)-0833, 2021).", "Spin–orbit coupling is left out, which can move the gradients at and beside Ir and Au. In our tests it moved some heavy elements' by next to nothing, and Bi's in Bi₂Se₃ by over half."], "caution": "Some of these results are doubtful; see the notes after them.", "values": {"sites": {"Ir": {"Vzz_1e21_V_per_m2": 15.4, "asymmetry": 0.0, "isotope": "191Ir", "quadrupole_coupling_size_MHz": 303, "highest_NQR_line_MHz": 152}, "Au": {"Vzz_1e21_V_per_m2": 23.1, "asymmetry": 0.0, "Vzz_axis": "along c", "isotope": "197Au", "quadrupole_coupling_size_MHz": 306, "highest_NQR_line_MHz": 153}, "Zn": {"Vzz_1e21_V_per_m2": -2.0, "asymmetry": 0.0, "isotope": "67Zn", "quadrupole_coupling_size_MHz": 5.9, "highest_NQR_line_MHz": 1.77}}}, "structure": {"cell": {"a": 4.055, "c": 7.016}, "sites": [["Ir", "2a", 0, 0, 0], ["Au", "2b", 0, 0, 0.5], ["Zn", "4d", 0, 0.5, 0.25]], "relaxed_in": "r²SCAN", "starting_structure": "a calculated one from the Alexandria database"}, "ground_state": {"method": "r²SCAN", "program": "dft", "energy_above_hull_meV_per_atom": 33, "magnetic_order": "none"}, "notes_on_the_results": {"notes": ["By Löwdin's projections in the DFT code, Au's d orbitals hold 9.71 electrons, and dxy + dx²−y² − (dxz + dyz)/2 − dz² is −0.05, with z along the axis of Vzz. These counts move charge from anions to cations, so they compare only between sites with like neighbours, and to about 0.03 electron. A positive imbalance makes Vzz more positive, but uneven p orbitals, which aren't counted, often outweigh it.", "The gradient at Au is less sure than the known error says. Those of linear gold(I) were 11 to 38% too small, and those of square-planar gold(III) up to 1.9 mm/s off, most of all where the measured one is near zero.", "The gradient at Ir is less sure than the known error says.", "At Ir and Zn, a coarser mesh of k-points may change the gradient by up to a quarter, or by 0.04 × 10²¹ V/m² where it is small.", "The remaining notes are on the crystal's structure and ground state.", "Another structure of this formula, one from Alexandria in space group P4/mmm, lies 26 meV per atom below the crystal."]}, "run_times": {"this_property": ["r²SCAN single point with electric field gradients (4 atoms, 18,000 k-points): 39 s on 4 vCPUs (Intel Xeon).", "r²SCAN single point with electric field gradients on a coarser k-mesh as a check (4 atoms, 6,400 k-points): 17 s on 4 vCPUs (Intel Xeon).", "r²SCAN single point (4 atoms, 3,888 k-points): 26 s on 4 vCPUs (Intel Xeon).", "Together these used 5.5 vCPU-minutes."]}}